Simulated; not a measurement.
{"formula": "BaFeOsO6", "space_group": "P312", "property": "refractive index and optical absorption", "method": {"name": "r²SCAN+U by independent particles, moved to HSE06's gap, without excitons, local fields, phonons or spin–orbit coupling", "program": "dft", "known_error": "Our tests don't cover a spectrum that fails its checks."}, "notes": ["The remaining notes are on the crystal's structure and ground state.", "With spin–orbit coupling a gap in r²SCAN+U is usually too narrow, so it needn't be nearer the real one than the gap without.", "The magnetic orders were compared without spin–orbit coupling, which is strong on Os, and can change which is lowest.", "r²SCAN+U can choose the wrong magnetic order, or give one to a crystal that really has none."], "caution": "Some of these results are doubtful; see the notes after them.", "values": {"refractive_index_at_589_nm": null, "onset_of_direct_absorption_at_1_per_μm_eV": null}, "structure": {"cell": {"a": 5.267, "c": 5.57}, "sites": [["Ba", "1a", 0, 0, 0], ["Fe", "1d", "1/3", "2/3", 0.5], ["Os", "1f", "2/3", "1/3", 0.5], ["O", "6l", 0.411, 0.017, 0.696]], "relaxed_in": "r²SCAN+U (U = 2.5 eV on Fe)", "starting_structure": "a calculated one from the Alexandria database"}, "ground_state": {"method": "r²SCAN+U", "program": "dft", "energy_above_hull_meV_per_atom": 38, "magnetic_order": "antiferromagnetic"}, "notes_on_the_results": {"notes": ["The unshifted direct gap is under 0.15 eV. The dipoles grow as one over that gap, and a shift doesn't shrink them, so the absorption near the edge can be far too high. So none of the figures in these notes is given as a value.", "Optical spectrum by independent particles, in the DFT code with r²SCAN+U, without excitons, local fields, phonons or spin–orbit coupling. Every transition is moved up by 1.04 eV, which makes the least direct gap 1.18 eV, as in HSE06. That is also its band gap.", "The transition across r²SCAN+U's least direct gap is weak: its Kane energy 2|p|²/m is 0.02 eV, as a mean over polarisations (0.03 across c and 0.00 along c). No transition at that point up to 3.0 eV higher has a mean Kane energy of 1 eV. But absorption is strong just above that gap, from transitions at other k-points, so this one doesn't describe the edge, which is given no Kane energy.", "Averaged over polarisations, absorption reaches 1 per μm (10⁴ cm⁻¹) at 1.18 eV, which is at the band gap of 1.18 eV, and 10 per μm at 1.21 eV. At 589 nm (2.10 eV) it is 3.2 per μm.", "Some polarisation reaches 1 per μm at 1.18 eV, and at 1.83 eV all of them do, a spread of 0.65 eV. By axis, it is first reached at 1.18 eV across c and 1.83 eV along c.", "Up to 8 eV, the mean ε₂, smoothed by 0.1 eV, has 5 peaks, of which the lowest in energy and the most prominent are 2.9 at 1.3 eV, 2.1 at 2.7 eV, 8.6 at 4.2 eV and 4.6 at 6.1 eV.", "With the ions held, the mean permittivity is 5.93 in the static limit, for a long-wave index of 2.43 and a birefringence of 0.263. At 589 nm the mean refractive index is 2.41 (2.37 across c and 2.50 along c), with a birefringence of 0.122. That photon's energy lies above the direct gap, so the index there is the real part of a complex one, and can change fast with the wavelength. The mean index rises by 0.2782 from 656 to 486 nm, for an Abbe number of 5.1, which doesn't count, since the crystal absorbs at or near those wavelengths.", "Sunlight (AM1.5G) offers 41.2 mA/cm² above the band gap of 1.18 eV, of which a film 500 nm thick on a mirror, with no reflection at its front, absorbs 40.6. With only the radiative loss of a perfect absorber with that gap, the film's efficiency would be 33.0%.", "The shift exceeds the gap that it corrects, so the strength of the absorption near the edge is uncertain. In a magnet one shift for all transitions is crude, and those within an ion's own shell, which colour many such crystals, are missing. If p, d or f levels of Os form a band edge, spin–orbit coupling mixes them, which can brighten a weak or forbidden transition, though not one that parity forbids, and can shrink the spread between polarisations.", "HSE06 can hold up moments and open a false gap in a compound of a 4d or 5d metal that is really a metal, as many ruthenates and molybdates are.", "The remaining notes are on the crystal's structure and ground state.", "The crystal has moments on Os, which has no U, and in our tests on such compounds so narrow a gap in r²SCAN+U was typically a seventh of HSE06's."]}, "run_times": {"this_property": ["HSE06 single point with band energies (18 atoms, 32 k-points, bands at 1 k-point, spin-polarised): 22 s on 16 vCPUs (AMD EPYC).", "r²SCAN+U single point with independent-particle optics (18 atoms, 500 k-points, 165 bands, k·p interpolation between the k-points, spin-polarised): 3.0 min on 16 vCPUs (Intel Xeon).", "r²SCAN+U single point with independent-particle optics (18 atoms, 500 k-points, 1 k-point for the optics, 52 empty bands, spin-polarised): 85 s on 16 vCPUs (Intel Xeon).", "Together these used 77 vCPU-minutes."]}}